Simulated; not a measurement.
{"formula": "NaAg2GaF8", "space_group": "C2/m", "property": "altermagnetism and spin splitting", "method": {"name": "r²SCAN", "program": "dft", "known_error": "Its classing of a given order agreed with a second analysis for all 137 antiferromagnets in our tests, so it is as sure as the calculated order and structure."}, "notes": ["These values belong to the calculated collinear order, which may well not be the real one, and another order would have others.", "In the calculated order, spins are parallel out to 3.32 Å, and opposed in all of the Ag–Ag pairs at 3.48 Å and in half at 4.95 Å. The real crystal's pattern can be another.", "The remaining notes are on the crystal's structure and ground state.", "r²SCAN can choose the wrong magnetic order, or give one to a crystal that really has none."], "caution": "The crystal's structure or ground state is in some doubt; see the notes after the results.", "values": {"is_altermagnet": false, "largest_spin_moment_within_a_sphere_μB": 0.55}, "structure": {"cell": {"a": 7.105, "b": 6.888, "c": 6.782, "beta": 95.18}, "sites": [["Na", "2a", 0, 0, 0], ["Ag", "4i", 0.4828, 0, 0.7426], ["Ga", "2c", 0, 0, 0.5], ["F", "4i", 0.2697, 0, 0.5077], ["F", "4i", 0.3115, 0, 0.03], ["F", "8j", 0.0102, 0.1845, 0.7071]], "relaxed_in": "r²SCAN", "starting_structure": "a calculated one from the Alexandria database"}, "ground_state": {"method": "r²SCAN", "program": "dft", "energy_above_hull_meV_per_atom": 43, "magnetic_order": "antiferromagnetic"}, "notes_on_the_results": {"notes": ["It isn't an altermagnet, since a translation takes one spin's atoms to the other's, which makes the two spins' bands the same at every k-point. None of the orders that were searched is one.", "The remaining notes are on the crystal's structure and ground state.", "Without a U, the gap in r²SCAN of a compound with moments on an open d shell can be several times too narrow."]}}